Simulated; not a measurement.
{"formula": "NiRh2ZnC", "space_group": "P4/mmm", "property": "relaxed structure and formation energy", "method": {"name": "r²SCAN", "program": "dft", "known_error": "On alloys and other crystals with few anions or none in our tests, it missed measured formation enthalpies by 0.05 eV per atom and volumes by 1.5% on average. Its competing phases and elements may have used any of our builds. Put on one zero, their energies agreed within 0.13 meV per atom in nine of ten, but about one magnetic run in fifty ended in another state."}, "notes": ["A learned potential took the relaxation's first steps, and DFT finished it. No distortion of lower symmetry was looked for, except any that an order of spins or orbitals brings, so the crystal may be unstable against one.", "The hull is built from a list of measured and predicted phases of these elements, in the same method. Most of those were relaxed by a learned potential and then loosely by DFT, which in a few left the potential's cell as it was.", "In our tests the cohesive energies of 22 transition metals missed by 0.4 eV per atom on average, and a compound carries its elements' errors in proportion.", "The states at the Fermi level are averaged over about 0.1 eV.", "Our list of phases has no other structure of this formula, so none was compared."], "values": {"formation_energy_eV_per_atom": -0.123, "energy_above_hull_meV_per_atom": 52, "cohesive_energy_eV_per_atom": 5.05, "band_gap_eV": 0.0, "states_at_fermi_level_per_eV_per_atom": 0.13, "unenhanced_sommerfeld_coefficient_mJ_per_K2_per_mol_of_atoms": 0.3, "density_g_per_cm3": 9.48, "volume_Å3_per_atom": 11.98, "magnetic_order": "none", "dimensions_of_bonding": 3, "is_polar": false, "nearest_neighbours_Å": {"Ni–C": 1.86, "Rh–C": 2.01, "Rh–Zn": 2.74}, "neighbours": {"Ni": "2 C at 1.86 Å (180° apart), 8 Rh at 2.74 Å and 4 Zn at 2.84 Å", "Rh": "2 C at 2.01 Å (180° apart), 4 Ni at 2.74 Å, 4 Zn at 2.74 Å and 4 Rh at 2.84 Å", "Zn": "8 Rh at 2.74 Å and 4 Ni at 2.84 Å [cuboctahedron]", "C": "2 Ni at 1.86 Å and 4 Rh at 2.01 Å [CNi₂Rh₄ octahedron]"}, "shortest_distances_of_other_pairs_Å": {"Ni–Ni": 3.72, "Zn–Zn": 3.72}, "lowest_mixture_of_other_formulas": [{"formula": "RhZn", "space_group": "Pm-3m", "share_of_atoms": 0.4, "formation_energy_eV_per_atom": -0.436, "structure_is_from": "the Materials Project"}, {"formula": "Ni4Rh", "space_group": "I4/m", "share_of_atoms": 0.25, "formation_energy_eV_per_atom": -0.002, "structure_is_from": "Alexandria"}, {"formula": "C", "share_of_atoms": 0.2}, {"formula": "Rh", "share_of_atoms": 0.15}], "energy_above_that_mixture_meV_per_atom": 52}, "structure": {"cell": {"a": 4.015, "c": 3.715}, "sites": [["Ni", "1a", 0, 0, 0], ["Rh", "2e", 0, 0.5, 0.5], ["Zn", "1c", 0.5, 0.5, 0], ["C", "1b", 0, 0, 0.5]], "relaxed_in": "r²SCAN", "before_relaxation": {"source": "a calculated one from the Alexandria database", "space_group": "P4/mmm", "cell": {"a": 4.055, "c": 3.758}, "sites": [["Ni", "1a", 0, 0, 0], ["Rh", "2e", 0, 0.5, 0.5], ["Zn", "1c", 0.5, 0.5, 0], ["C", "1b", 0, 0, 0.5]]}}, "notes_on_the_results": {"notes": ["The formation energy is relative to ferromagnetic fcc Ni, fcc Rh, hcp Zn and graphite.", "No lower state came from starting with parallel or opposed spins.", "Its electrons could fill whole bands, but these overlap the next by at least 0.72 eV."]}, "run_times": {"relaxation_and_ground_state": ["The learned potential PET-OMat, first guess at the structure, which DFT may not use (5 atoms): 10 s on 4 vCPUs (AMD EPYC).", "r²SCAN single point, 13 runs: from 5 s (5 atoms, 504 k-points, light settings) to 17 s (10 atoms, 252 k-points, spin-polarised, light settings) on 4 vCPUs (AMD EPYC), summing to 2.0 min.", "r²SCAN relaxation (5 atoms, 588 k-points, 6 steps): 10 s on 4 vCPUs (AMD EPYC).", "r²SCAN single point with band energies (5 atoms, 686 k-points, bands at 326 k-points): 11 s on 4 vCPUs (AMD EPYC).", "Together these used 9.9 vCPU-minutes."]}}